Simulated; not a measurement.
{"formula": "CdC10N2H8Br2", "space_group": "Cmmm", "property": "lattice thermal conductivity", "of": {"temperature_K": 300}, "method": {"name": "harmonic phonons by finite displacements in r²SCAN+rVV10", "program": "Our DFT code for the forces and phonopy 4.13 for the interpolation, with our own scripts for the force constants and sums", "known_error": "In our tests of r²SCAN, 11 of 136 crystals with a measured structure had an imaginary mode, and in 7 crystals whose lowest mode was at 20i to 73i cm⁻¹, VASP's lay within 9 cm⁻¹ of it."}, "notes": ["Wavevectors q are in the reciprocal axes of the conventional cell.", "The remaining notes are on the crystal's structure and ground state.", "The gap in r²SCAN+rVV10 is typically 20 to 30% too narrow, by our tests."], "caution": "Some of these results are doubtful; see the notes after them.", "structure": {"cell": {"a": 11.742, "b": 12.521, "c": 3.831}, "sites": [["N", "4g", 0.1985, 0, 0], ["H", "8p", 0.084, 0.3275, 0], ["H", "8p", 0.2064, 0.1639, 0], ["Cd", "2a", 0, 0, 0], ["C", "4g", 0.4371, 0, 0], ["C", "8p", 0.1252, 0.4048, 0], ["C", "8p", 0.2429, 0.4085, 0], ["Br", "4j", 0, 0.1617, 0.5]], "relaxed_in": "r²SCAN+rVV10", "starting_structure": "a measured one from the Crystallography Open Database"}, "values": {"conductivity_W_per_m_K": null}, "ground_state": {"method": "r²SCAN+rVV10", "program": "our DFT code", "energy_above_hull_meV_per_atom": 193, "magnetic_order": "none"}, "notes_on_the_results": {"notes": ["No conductivity was calculated, since the Boltzmann equation needs every phonon to be real.", "There are imaginary modes at 6 of the 6 wavevectors that were calculated. The lowest calculated mode is 87i cm⁻¹ at the zone-boundary point q = (1, 0, 0). It has 75% of its kinetic energy on C and 25% on H, and moves the atoms mostly along c. H moves furthest. So the crystal would distort at 0 K, unless zero-point motion prevents it. Heat can make such a structure stable, which harmonic phonons can't show."]}, "run_times": {"this_property": ["Our DFT code, r²SCAN+rVV10 single point, 108 runs: from 7 s (23 atoms, 96 k-points) to 27 s (46 atoms, 48 k-points) on 16 vCPUs (AMD EPYC), summing to 31 min.", "Our DFT code, r²SCAN DFPT permittivity and Born charges with their ground state (23 atoms, 64 k-points, further k-points of its own for the field's response): 17 s on 16 vCPUs (AMD EPYC).", "phonopy, phonon spectrum and thermal properties from given force constants (23 atoms): 7 s on 4 vCPUs (AMD EPYC).", "phonopy, phonon density of states from given force constants (23 atoms): 3 s on 4 vCPUs (AMD EPYC).", "Together these used 8.3 vCPU-hours."]}}